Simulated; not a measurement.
{"formula": "FePt6Ag", "space_group": "P4/mmm", "property": "electric field gradients and quadrupole couplings", "method": {"name": "r²SCAN", "program": "dft", "known_error": "These runs use the DFT code's usual PAW data, as the ground state did."}, "notes": ["The gradients are for atoms at rest. Vzz is the tensor's principal value of largest size. A site's number counts its element's sites in the structure's order.", "Spin–orbit coupling is left out, which can move the gradients at and beside Pt. In our tests it moved some heavy elements' by next to nothing, and Bi's in Bi₂Se₃ by over half.", "The gradients are those of the magnetic state, whose order, uneven filling of the orbitals or slight distortion can give a site a gradient or an asymmetry that the structure's symmetry forbids. Where it makes a site's atoms differ, the largest is given.", "The remaining notes are on the crystal's structure and ground state.", "r²SCAN puts the magnetic metals Cr, Fe and Co too low in energy beside many of their compounds, so one that has been made can seem unstable, most of all where that element is among its competing phases.", "r²SCAN can give a metal moments that are too large, or that the real one lacks, and can choose the wrong order."], "caution": "Some of these results are doubtful; see the notes after them.", "structure": {"cell": {"a": 3.937, "c": 7.815}, "sites": [["Fe", "1a", 0, 0, 0], ["Pt", "1c", 0.5, 0.5, 0], ["Pt", "1d", 0.5, 0.5, 0.5], ["Pt", "4i", 0, 0.5, 0.2393], ["Ag", "1b", 0, 0, 0.5]], "relaxed_in": "r²SCAN", "starting_structure": "a calculated one from the Alexandria database"}, "values": {"sites": {"Fe": {"Vzz_1e21_V_per_m2": -0.46, "asymmetry": 0.0}, "Pt1": {"Vzz_1e21_V_per_m2": -6.59, "asymmetry": 0.0, "Vzz_axis": "along c"}, "Pt2": {"Vzz_1e21_V_per_m2": -0.33, "asymmetry": 0.0, "Vzz_axis": "along c"}, "Pt3": {"Vzz_1e21_V_per_m2": -4.69, "asymmetry": 0.32, "Vzz_axis": "at right angles to c"}, "Ag": {"Vzz_1e21_V_per_m2": 1.72, "asymmetry": 0.0}}}, "ground_state": {"method": "r²SCAN", "program": "dft", "energy_above_hull_meV_per_atom": 30, "magnetic_order": "ferromagnetic"}, "notes_on_the_results": {"notes": ["By Löwdin's projections in the DFT code, Pt1's d orbitals hold 8.97 electrons, and dxy + dx²−y² − (dxz + dyz)/2 − dz² is +0.07, with z along the axis of Vzz; Pt2's d orbitals hold 9.06 electrons, and dxy + dx²−y² − (dxz + dyz)/2 − dz² is +0.10, with z along the axis of Vzz; Pt3's d orbitals hold 9.01 electrons, and dxy + dx²−y² − (dxz + dyz)/2 − dz² is +0.08, with z along the axis of Vzz. These counts move charge from anions to cations, so they compare only between sites with like neighbours, and to about 0.03 electron. A positive imbalance makes Vzz more positive, but uneven p orbitals, which aren't counted, often outweigh it.", "The gradient at Pt1, Pt2 and Pt3 is what is left of large parts that cancel.", "At Fe and Ag, a coarser mesh of k-points may change the gradient by up to a quarter, or by 0.04 × 10²¹ V/m² where it is small.", "We haven't compared a gradient at Pt1, Pt2 and Pt3 with measurement, so the known error doesn't cover it."]}, "run_times": {"this_property": ["r²SCAN single point with electric field gradients (8 atoms, 3,150 k-points, spin-polarised): 38 s on 16 vCPUs (Intel Xeon).", "r²SCAN single point with electric field gradients on a coarser k-mesh as a check (8 atoms, 1,536 k-points, spin-polarised): 79 s on 4 vCPUs (Intel Xeon).", "r²SCAN single point (8 atoms, 810 k-points, spin-polarised): 90 s on 4 vCPUs (AMD EPYC).", "Together these used 21 vCPU-minutes."]}}